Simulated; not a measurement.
{"formula": "SrMoO4", "space_group": "I4_1/a", "property": "the optical frequencies, with the atoms that move in each", "method": {"name": "lattice dynamics at Γ, starting from the crystal as relaxed in r²SCAN0", "program": "our DFT code", "run_in": "r²SCAN0", "as_run": ["Our DFT code calculated the vibrations at Γ by perturbation theory in r²SCAN0, for the relaxed crystal. The force constants come from a coarser k-mesh than usual, and are corrected by the change that r²SCAN shows between the two."], "in_general": "The harmonic frequencies at the zone centre of the primitive cell are calculated in the ground state's own method and magnetic order, for a metal or an insulator. They leave out the longitudinal shift, anharmonicity and the rest of the zone, so they can't show that a crystal is stable. Against 15 or more crystals' measurements, r²SCAN's and HSE06's highest frequency was typically 2 or 3% off, more if soft. Our DFT code gives the force constants, or VASP the forces on displaced atoms, from which our own scripts take them. The scripts impose the crystal's symmetry and the acoustic sum rule, and find the modes."}, "notes": ["Our DFT code calculated the vibrations at Γ by perturbation theory in r²SCAN0, for the relaxed crystal. The force constants come from a coarser k-mesh than usual, and are corrected by the change that r²SCAN shows between the two."], "values": {"lowest_optical_vibration_at_Γ_in_cm⁻¹": 99, "highest_vibration_at_Γ_without_the_longitudinal_shift_in_cm⁻¹": 952}, "structure": {"origin_choice": 2, "cell": {"a": 5.389, "c": 11.919}, "sites": [["Sr", "4a", 0, 0.25, 0.125], ["Mo", "4b", 0, 0.25, 0.625], ["O", "16f", 0.137, 0.0152, 0.7061]], "relaxed_in": "r²SCAN0", "starting_structure": "a measured one from the Crystallography Open Database"}, "notes_on_the_results": {"notes": ["Optical vibrations at Γ in cm⁻¹, each with the element that has the largest share of its kinetic energy: 99 (63% Mo), 119 (×2, 61% Sr), 136 (×2, 73% O), 144 (×2, 38% Mo), 156 (63% Sr), 167 (85% Sr), 168 (×2, 40% Sr), 195 (100% O), 244 (×2, 88% O), 245 (100% O), 277 (86% O), 331 (×2, 84% O), 338 (100% O), 341 (99% O), 388 (94% O), 398 (×2, 91% O), 414 (100% O), 417 (97% O), 821 (82% O), 828 (×2, 78% O), 840 (×2, 78% O), 882 (78% O), 951 (100% O), 952 (100% O). In a polar crystal these are the transverse frequencies.", "Each element's frequency in cm⁻¹, if one of its atoms moved in every primitive cell, all in step, with the other atoms held, as a root mean square over sites and directions: Sr 138, Mo 418 and O 527. The root mean square of all the frequencies at Γ, with the three acoustic ones as zero, is 466 cm⁻¹."]}, "run_times": {"this_calculation": ["Our DFT code, r²SCAN0 DFPT Γ-point phonons with their ground state (12 atoms, 32 k-points): 7.3 min on 16 vCPUs (AMD EPYC).", "Our DFT code, r²SCAN DFPT Γ-point phonons with their ground state, 2 runs (12 atoms): 31 s (32 k-points) and 69 s (75 k-points) on 16 vCPUs (Intel Xeon).", "Together these used 2.4 vCPU-hours."]}}